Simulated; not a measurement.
{"formula": "Sr2Mg3In4Al", "space_group": "P-4m2", "property": "plasma frequency and Fermi velocity", "method": {"name": "r²SCAN", "program": "The DFT code and BoltzTraP2 26.3.1", "known_error": "In our tests on 28 metals, its plasma frequencies missed the measured ones by 13% in the median and were mostly too high, most of all in the magnets Fe and FeSn, at 1.7 and 2.6 times the measured."}, "notes": ["BoltzTraP2 interpolated the bands from 1245 irreducible k-points. The sums over the Fermi surface are at 300 K, without spin–orbit coupling. The plasma frequency is Drude's, unscreened. All electrons are taken to have one mean free path λ, which isn't calculated. Correlations that make electrons heavier are left out."], "values": {"plasma_frequency_eV": 4.41, "rms_fermi_velocity_1e5_m_per_s": 7.56, "resistivity_times_mean_free_path_1e-16_ohm_m2": 21.1, "lowest_plasma_frequency_eV": 2.27, "highest_plasma_frequency_eV": 5.15, "resistivity_times_mean_free_path_along_best_axis_1e-16_ohm_m2": 16.3, "resistivity_times_mean_free_path_along_worst_axis_1e-16_ohm_m2": 53.1}, "structure": {"cell": {"a": 4.622, "c": 12.65}, "sites": [["Sr", "2g", 0, 0.5, 0.2432], ["Mg", "1a", 0, 0, 0], ["Mg", "2g", 0, 0.5, 0.6419], ["In", "1c", 0.5, 0.5, 0.5], ["In", "1d", 0, 0, 0.5], ["In", "2g", 0, 0.5, 0.8644], ["Al", "1b", 0.5, 0.5, 0]], "relaxed_in": "r²SCAN", "starting_structure": "a calculated one from the Alexandria database"}, "ground_state": {"method": "r²SCAN", "program": "dft", "energy_above_hull_meV_per_atom": 46, "magnetic_order": "none"}, "notes_on_the_results": {"notes": ["The plasma frequency is 5.15 eV in the ab plane and 2.27 along c, with a root mean square of 4.41. On their own k-mesh, these sums have 0.35 states per eV and atom at the Fermi level.", "The resistivity times λ is 16.3 × 10⁻¹⁶ Ω m² in the ab plane and 53.1 along c, with a harmonic mean of 21.1."]}, "run_times": {"this_property": ["r²SCAN single point with band energies (10 atoms, 196 k-points, bands at 40 k-points): 11 s on 4 vCPUs (AMD EPYC).", "r²SCAN single point with band energies, 8 runs (10 atoms, 196 k-points): from 11 s (bands at 192 k-points) to 49 s (bands at 1,245 k-points) on 16 vCPUs (AMD EPYC), summing to 3.1 min.", "BoltzTraP2, band interpolation and Boltzmann transport, 5 runs (10 atoms): from 7 s (5 bands, 40 irreducible k-points) to 14 s (6 bands, 1,245 irreducible k-points) on 4 vCPUs, summing to 44 s.", "Together these used 53 vCPU-minutes."]}}